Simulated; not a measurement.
{"formula": "TaNiRhZn", "space_group": "I-4m2", "property": "relaxed structure and formation energy", "method": {"name": "r²SCAN", "program": "dft", "known_error": "On alloys and other crystals with few anions or none in our tests, it missed measured formation enthalpies by 0.05 eV per atom and volumes by 1.5% on average. Its competing phases and elements may have used any of our builds. Put on one zero, their energies agreed within 0.13 meV per atom in nine of ten, but about one magnetic run in fifty ended in another state."}, "notes": ["A learned potential took the relaxation's first steps, and DFT finished it. No distortion of lower symmetry was looked for, except any that an order of spins or orbitals brings, so the crystal may be unstable against one.", "The hull is built from a list of measured and predicted phases of these elements, in the same method. Most of those were relaxed by a learned potential and then loosely by DFT, which in a few left the potential's cell as it was.", "In our tests the cohesive energies of 22 transition metals missed by 0.4 eV per atom on average, and a compound carries its elements' errors in proportion.", "The states at the Fermi level are averaged over about 0.1 eV.", "The formation energy is relative to bcc Ta, ferromagnetic fcc Ni, fcc Rh and hcp Zn.", "Our list of phases has no other structure of this formula, so none was compared."], "structure": {"cell": {"a": 3.884, "c": 7.249}, "sites": [["Ta", "2a", 0, 0, 0], ["Ni", "2c", 0, 0.5, 0.25], ["Rh", "2d", 0, 0.5, 0.75], ["Zn", "2b", 0, 0, 0.5]], "relaxed_in": "r²SCAN", "before_relaxation": {"source": "a calculated one from the Alexandria database", "space_group": "I-4m2", "cell": {"a": 3.921, "c": 7.344}, "sites": [["Ta", "2a", 0, 0, 0], ["Ni", "2c", 0, 0.5, 0.25], ["Rh", "2d", 0, 0.5, 0.75], ["Zn", "2b", 0, 0, 0.5]]}}, "values": {"formation_energy_eV_per_atom": -0.433, "energy_above_hull_meV_per_atom": 33, "cohesive_energy_eV_per_atom": 5.31, "band_gap_eV": 0.0, "states_at_fermi_level_per_eV_per_atom": 0.16, "unenhanced_sommerfeld_coefficient_mJ_per_K2_per_mol_of_atoms": 0.37, "density_g_per_cm3": 12.39, "volume_Å3_per_atom": 13.67, "magnetic_order": "none", "formation_energy_with_spin_orbit_eV_per_atom": -0.437, "band_gap_with_spin_orbit_eV": 0.0, "states_at_fermi_level_with_spin_orbit_per_eV_per_atom": null, "dimensions_of_bonding": 3, "is_polar": false, "nearest_neighbours_Å": {"Ni–Zn": 2.66, "Ta–Ni": 2.66, "Ta–Rh": 2.66}, "neighbours": {"Ta": "4 Ni at 2.66 Å, 4 Rh at 2.66 Å and 4 Zn at 2.75 Å [cuboctahedron]", "Ni": "4 Ta at 2.66 Å, 4 Zn at 2.66 Å and 4 Rh at 2.75 Å [cuboctahedron]", "Rh": "4 Ta at 2.66 Å, 4 Zn at 2.66 Å and 4 Ni at 2.75 Å [cuboctahedron]", "Zn": "4 Ni at 2.66 Å, 4 Rh at 2.66 Å and 4 Ta at 2.75 Å [cuboctahedron]"}, "shortest_distances_of_other_pairs_Å": {"Ta–Ta": 3.88, "Ni–Ni": 3.88, "Rh–Rh": 3.88, "Zn–Zn": 3.88}, "lowest_mixture_of_other_formulas": [{"formula": "TaRh2Zn", "space_group": "I4/mmm", "share_of_atoms": 0.5, "formation_energy_eV_per_atom": -0.652, "structure_is_from": "OQMD"}, {"formula": "TaNi3", "space_group": "I4/mmm", "share_of_atoms": 0.25, "formation_energy_eV_per_atom": -0.341, "structure_is_from": "the Materials Project"}, {"formula": "TaZn2", "space_group": "P6_3/mmc", "share_of_atoms": 0.15, "formation_energy_eV_per_atom": -0.16, "structure_is_from": "the Materials Project"}, {"formula": "TaNi5Zn2", "space_group": "I4/mmm", "share_of_atoms": 0.1, "formation_energy_eV_per_atom": -0.304, "structure_is_from": "Alexandria"}], "energy_above_that_mixture_meV_per_atom": 33}, "notes_on_the_results": {"notes": ["The values with spin–orbit coupling rest on a further run, with no atom moved. All the others leave it out. The states vary steeply with energy near the Fermi level, so their average can be far from the density at that level itself.", "No lower state came from starting with parallel or opposed spins.", "Its electrons could fill whole bands, but these overlap the next by at least 1.09 eV."]}, "run_times": {"relaxation_and_ground_state": ["The learned potential PET-OMat, first guess at the structure, which DFT may not use (4 atoms): 7 s on 4 vCPUs (AMD EPYC).", "r²SCAN single point, 8 runs: from 3 s (4 atoms, 600 k-points, light settings) to 22 s (8 atoms, 300 k-points, spin-polarised, light settings) on 4 vCPUs, summing to 78 s.", "r²SCAN relaxation (4 atoms, 800 k-points, 5 steps): 8 s on 4 vCPUs (AMD EPYC).", "r²SCAN relaxation (4 atoms, 3,888 k-points, 5 steps): 7 s on 16 vCPUs (AMD EPYC).", "r²SCAN single point with band energies (4 atoms, 800 k-points, bands at 336 k-points): 9 s on 4 vCPUs (AMD EPYC).", "r²SCAN single point with density of states (4 atoms, 15×15×15 k-mesh): 12 s on 4 vCPUs (AMD EPYC).", "r²SCAN+SOC single point with density of states (4 atoms, 15×15×15 k-mesh): 22 s on 16 vCPUs (Intel Xeon).", "Together these used 15 vCPU-minutes."]}}